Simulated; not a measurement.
{"formula": "C22H42N4NiO6", "space_group": "P-1", "property": "relaxed structure and formation energy", "method": {"name": "r²SCAN+rVV10", "program": "dft", "known_error": "On molecular and organic crystals with hydrogen in our tests, none with a Hubbard U, it put 14 formation energies 0.1 eV per atom below their measured enthalpies, and made volumes 5% too small, on average. Its competing phases and elements may have used any of our builds. Put on one zero, their energies agreed within 0.13 meV per atom in nine of ten, but about one magnetic run in fifty ended in another state."}, "notes": ["The hull is built from a list of measured and predicted phases of these elements, in the same method. Most of those were relaxed by a learned potential and then loosely by DFT, which in a few left the potential's cell as it was.", "In our tests the cohesive energies of 22 transition metals missed by 0.4 eV per atom on average, and a compound carries its elements' errors in proportion.", "The formation energy leaves out zero-point energy, which matters with so much hydrogen, and in our tests those of compounds rich in N–H bonds lay 0.06 to 0.19 eV per atom below their measured enthalpies.", "The cohesive energy is relative to free atoms, and not to free molecules.", "An organic compound can lie far above the hull and still keep, since its bonds change only over high barriers.", "The groups are judged by their atoms' distances, and leave out bonds to metals.", "A label such as N1 counts that element's sites, in the structure's order.", "The formation energy is relative to N₂ molecules, H₂ molecules, ferromagnetic fcc Ni, graphite and O₂ molecules.", "Our list of phases has no other structure of this formula, so none was compared.", "Without a U, the gap in r²SCAN+rVV10 of a compound with moments on an open d shell can be several times too narrow.", "r²SCAN+rVV10 can choose the wrong magnetic order, or give one to a crystal that really has none."], "caution": "Some of these results are doubtful; see the notes after them.", "values": {"formation_energy_eV_per_atom": -0.336, "energy_above_hull_meV_per_atom": 79, "cohesive_energy_eV_per_atom": 4.45, "band_gap_eV": 2.51, "gap_is_direct": false, "least_direct_gap_eV": 3.45, "density_g_per_cm3": 1.5, "volume_Å3_per_atom": 7.64, "magnetic_order": "ferromagnetic", "kind_of_order_is_decided_in_this_method": false, "net_moment_μB_per_formula_unit": 2.0, "covalent_groups_of_non_metals_per_formula_unit": {"C20H40N4": 1, "CHO3": 2}, "dimensions_of_bonding": 0, "is_polar": false, "nearest_neighbours_Å": {"H–O": 1.01, "N–H": 1.02, "H–C": 1.09, "C–O": 1.26, "N–Ni": 2.07}, "neighbours": {"N1 and N2": "1 H at 1.02 to 1.03 Å, 2 C at 1.47 to 1.48 Å (C–N–C 114 to 118°) and 1 Ni at 2.07 to 2.10 Å", "H1": "1 N at 1.03 Å, facing 1 O at 1.87 Å (N–H···O 163°)", "H2, H3, H5, H6, H7, H8, H9, H10, H11, H12, H13, H14, H15, H16, H17, H18, H19 and H21": "1 C at 1.09 to 1.10 Å", "H4": "1 N at 1.02 Å, facing 1 O at 2.85 Å (N–H···O 147°, beyond van der Waals contact)", "H20": "1 O at 1.01 Å, facing 1 O at 1.57 Å (O–H···O 175°)", "Ni": "4 N (2 at 2.07 and 2 at 2.10 Å) and 2 O at 2.09 Å [NiN₄O₂ octahedron, angles 83 to 97°]", "C1, C4, C5, C9 and C10": "2 H at 1.09 to 1.10 Å (106° apart) and 2 C at 1.52 to 1.53 Å (C–C–C 110 to 116°)", "C2, C3 and C7": "1 H at 1.10 Å, 1 N at 1.48 Å and 2 C at 1.53 to 1.54 Å", "C6": "2 H at 1.09 and 1.10 Å (107° apart), 1 N at 1.47 Å and 1 C at 1.52 Å (N–C–C 112°)", "C8": "3 H (2 at 1.09 and 1 at 1.10 Å) and 1 C at 1.53 Å", "C11": "3 O (1 at 1.26, 1 at 1.27 and 1 at 1.34 Å)", "O1": "1 C at 1.26 Å and 1 Ni at 2.09 Å (C–O–Ni 127°)", "O2": "1 C at 1.27 Å", "O3": "1 H at 1.01 Å and 1 C at 1.34 Å"}, "lowest_mixture_of_other_formulas": [{"formula": "NH3·H2O", "space_group": "Pbca", "share_of_atoms": 0.373, "formation_energy_eV_per_atom": -0.675}, {"formula": "CH4", "space_group": "I-43m", "share_of_atoms": 0.3, "formation_energy_eV_per_atom": -0.258, "structure_is_from": "the Materials Project"}, {"formula": "C", "share_of_atoms": 0.233}, {"formula": "H2O", "space_group": "R-3", "share_of_atoms": 0.08, "formation_energy_eV_per_atom": -1.067, "structure_is_from": "the Materials Project"}, {"formula": "Ni", "share_of_atoms": 0.013}], "energy_above_that_mixture_meV_per_atom": 79}, "structure": {"cell": {"a": 7.107, "b": 9.167, "c": 10.127, "alpha": 107.31, "beta": 98.51, "gamma": 109.13}, "sites": [["N", "2i", 0.0307, 0.8213, 0.8331], ["N", "2i", 0.0805, 0.9145, 0.1614], ["H", "2i", 0.0592, 0.18, 0.8574], ["H", "2i", 0.0033, 0.623, 0.9766], ["H", "2i", 0.0692, 0.9747, 0.378], ["H", "2i", 0.108, 0.2777, 0.2027], ["H", "2i", 0.0926, 0.8377, 0.5073], ["H", "2i", 0.1095, 0.6683, 0.2543], ["H", "2i", 0.1693, 0.7177, 0.592], ["H", "2i", 0.167, 0.452, 0.6012], ["H", "2i", 0.2019, 0.4485, 0.4328], ["H", "2i", 0.2103, 0.9948, 0.7638], ["H", "2i", 0.1994, 0.6678, 0.786], ["H", "2i", 0.2536, 0.627, -0.0001], ["H", "2i", 0.2955, 0.2327, 0.5908], ["H", "2i", 0.3188, 0.8538, 0.3715], ["H", "2i", 0.3428, 0.8724, 0.909], ["H", "2i", 0.3702, 0.2401, 0.3007], ["H", "2i", 0.3666, 0.7002, 0.2449], ["H", "2i", 0.3828, 0.9358, 0.1622], ["H", "2i", 0.4357, 0.1219, 0.3925], ["H", "2i", 0.4486, 0.473, 0.8794], ["H", "2i", 0.4797, 0.3969, 0.5666], ["Ni", "1a", 0, 0, 0], ["C", "2i", 0.0513, 0.7678, 0.5769], ["C", "2i", 0.0587, 0.8908, 0.7195], ["C", "2i", 0.1065, 0.0383, 0.3028], ["C", "2i", 0.1637, 0.3701, 0.4966], ["C", "2i", 0.1662, 0.7051, -0.0011], ["C", "2i", 0.1947, 0.7669, 0.8765], ["C", "2i", 0.2343, 0.8385, 0.1496], ["C", "2i", 0.259, 0.7613, 0.2622], ["C", "2i", 0.3227, 0.1759, 0.3731], ["C", "2i", 0.326, 0.2972, 0.5157], ["C", "2i", 0.3781, 0.2936, 0.0298], ["O", "2i", 0.3107, 0.1577, 0.0473], ["O", "2i", 0.3427, 0.3121, 0.9106], ["O", "2i", 0.5057, 0.5723, 0.8513]], "relaxed_in": "r²SCAN+rVV10", "before_relaxation": {"source": "a measured one from the Crystallography Open Database", "space_group": "P-1", "cell": {"a": 7.44, "b": 9.272, "c": 10.321, "alpha": 106.55, "beta": 101.27, "gamma": 109.47}, "sites": [["N", "2i", 0.0391, 0.8288, 0.841], ["N", "2i", 0.0852, 0.921, 0.1639], ["H", "2i", 0.0298, 0.171, 0.852], ["H", "2i", 0.0424, 0.6461, 0.9866], ["H", "2i", 0.0781, 0.9819, 0.3672], ["H", "2i", 0.0789, 0.2675, 0.1974], ["H", "2i", 0.0897, 0.8331, 0.5248], ["H", "2i", 0.1414, 0.691, 0.2588], ["H", "2i", 0.1533, 0.7288, 0.6101], ["H", "2i", 0.1547, 0.4397, 0.5821], ["H", "2i", 0.1849, 0.4369, 0.432], ["H", "2i", 0.1923, 0.9936, 0.765], ["H", "2i", 0.2093, 0.6979, 0.8121], ["H", "2i", 0.2679, 0.6613, 0.0194], ["H", "2i", 0.2937, 0.2465, 0.5833], ["H", "2i", 0.3137, 0.8656, 0.3696], ["H", "2i", 0.3354, 0.8834, 0.9261], ["H", "2i", 0.3507, 0.2451, 0.315], ["H", "2i", 0.3713, 0.736, 0.2659], ["H", "2i", 0.373, 0.9486, 0.1803], ["H", "2i", 0.4166, 0.1413, 0.4003], ["H", "2i", 0.438, 0.494, 0.878], ["H", "2i", 0.45, 0.3988, 0.5626], ["Ni", "1a", 0, 0, 0], ["C", "2i", 0.0527, 0.7737, 0.5881], ["C", "2i", 0.0595, 0.896, 0.7273], ["C", "2i", 0.1066, 0.0427, 0.3024], ["C", "2i", 0.1545, 0.3688, 0.4899], ["C", "2i", 0.1843, 0.7243, 0.0129], ["C", "2i", 0.2061, 0.7852, 0.8924], ["C", "2i", 0.2421, 0.8558, 0.1618], ["C", "2i", 0.2696, 0.7803, 0.2741], ["C", "2i", 0.3151, 0.1853, 0.3782], ["C", "2i", 0.3162, 0.3043, 0.5168], ["C", "2i", 0.3737, 0.3016, 0.037], ["O", "2i", 0.301, 0.1712, 0.0596], ["O", "2i", 0.3222, 0.3181, 0.9202], ["O", "2i", 0.4822, 0.5694, 0.8516]]}}, "measured": ["Measured at 150 K: a = 7.440 Å, b = 9.272 Å, c = 10.321 Å, α = 106.55°, β = 101.27° and γ = 109.47° (Kim et al., Chemical Communications, 2004; COD 7111328). The relaxed volume is 6.0% smaller. In the measured cell, the relaxed fractional coordinates put every atom but H within 0.22 Å of its measured place, and every H within 0.33 Å. A measured place of H is often rough, above all where it was found with X-rays, which hardly see H and put it too near the atom that it is bonded to."], "notes_on_the_results": {"notes": ["DFT reaches this structure both by itself and after a learned potential has taken the relaxation's first steps. No distortion of lower symmetry was looked for, except any that an order of spins or orbitals brings, so the crystal may be unstable against one.", "Its volume ends 6% smaller than in the measured structure from which it began. The calculation leaves out thermal and zero-point expansion.", "The strongest bonds, judged by their lengths, form separate NiC₂₂O₆N₄H₄₂ groups, and the shortest contact between those is H–O at 1.57 Å. Between atoms other than H it is O–O at 2.58 Å.", "The magnetic order is undecided, since the lowest states are too close to rank with confidence. The spins lie 7.1 Å or more apart and hardly couple, so they would be paramagnetic at all but the lowest temperatures.", "The gap depends on the order: in r²SCAN+rVV10 and on the same k-points, another state, with opposed spins and no net moment, has a gap that is 0.06 eV wider.", "The band gap runs from the top of the valence bands at the zone-boundary point k = (0, 0, 0.5) in the majority spin to the bottom of the conduction bands at the zone-boundary point k = (0, 0.5, 0) in the other. The least direct gap within one spin lies at the zone-boundary point k = (0.5, −0.5, 0.5). Here k is in the reciprocal axes of the conventional cell."]}, "run_times": {"relaxation_and_ground_state": ["The learned potential PET-OMat, first guess at the structure, which DFT may not use (75 atoms): 39 s on 4 vCPUs (Intel Xeon).", "r²SCAN+rVV10 single point, 18 runs: from 7 s (75 atoms, 12 k-points, light settings) to 98 s (75 atoms, 96 k-points) on 16 vCPUs, summing to 6.3 min.", "r²SCAN+rVV10 relaxation, 6 runs (spin-polarised): from 14 s (75 atoms, 24 k-points, 2 steps) to 2.2 min (150 atoms, 48 k-points, 2 steps) on 16 vCPUs (AMD EPYC), summing to 5.2 min.", "r²SCAN+rVV10 single point with band energies, 2 runs (75 atoms, 96 k-points, spin-polarised): 53 s (bands at 51 k-points) and 3.8 min (bands at 93 k-points) on 16 vCPUs.", "Together these used 4.4 vCPU-hours."]}}